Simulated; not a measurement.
{"formula": "CaRh6Ge3Sb", "space_group": "P-6m2", "property": "orbital make-up of the electronic states", "method": {"name": "r²SCAN, with Löwdin's projections of the states", "program": "our DFT code", "known_error": "In our tests on 61 crystals, our DFT code and VASP agreed within 0.05 eV on a centre and 1 point on a share nine times in ten, but another choice of orbitals often changes a share by 10 to 60% of itself, and typically moves a centre by 0.1 eV, or by 0.3 for an early metal's d and 0.7 for a metal's p."}, "notes": ["Our DFT code projects the states on free atoms' orbitals, made orthogonal by Löwdin's method, and our own script averages over energy, so counts and shares are approximate.", "A shell's centre is the mean energy of the middle 80% of its filled states, over all its element's atoms, and its marks are the means around their 10% and 90% points. Its count includes its share of the bonds, so a formally empty shell has one too.", "Energies are from the Fermi level, and states are counted down to −12 eV, or −17 for Ge 4s, Ge 4p, Sb 5s and Sb 5p. A shell may have gaps between its marks, so its centre is a mean and needn't be a level. Weight in a distant band can pull a mark far out, and the centre too.", "Densities of states are of both spins, and are converged to about 5%, except beside narrow peaks and in dips. Those at the Fermi level are averaged over about 0.1 eV, so beside a steep edge they take in its tail.", "The rest of the states lies in shells that aren't named, such as most elements' outer s, or in no orbital, as between the atoms. Most metals' empty p shells aren't projected on, so their neighbours' counts and shares take in part of that weight.", "The empty d shell of Ca is projected on for the shares, and not for the counts.", "The d shell of Ca is wide enough to take in part of the neighbours' states, so its weight at the Fermi level can be too high.", "These states are calculated without spin–orbit coupling, which would split Sb 5p."], "values": {"filled_shells": {"Rh 4d": {"electrons_per_atom": 8.5, "centre_eV": -2.59, "lower_mark_eV": -4.9, "upper_mark_eV": -1.0}, "Ge 4s": {"electrons_per_atom": 1.4, "centre_eV": -9.24, "lower_mark_eV": -10.9, "upper_mark_eV": -4.6}, "Ge 4p": {"electrons_per_atom": 2.7, "centre_eV": -3.81, "lower_mark_eV": -6.3, "upper_mark_eV": -1.3}, "Sb 5s": {"electrons_per_atom": 1.4, "centre_eV": -10.97, "lower_mark_eV": -11.8, "upper_mark_eV": -5.4}, "Sb 5p": {"electrons_per_atom": 3.1, "centre_eV": -5.04, "lower_mark_eV": -6.3, "upper_mark_eV": -2.0}}, "states_at_the_fermi_level_per_eV_per_atom": 0.32, "mean_states_per_eV_per_atom_in_ranges_from_the_fermi_level": {"−1.5 to 0 eV": 0.88, "−0.3 to 0 eV": 0.34, "0 to 0.3 eV": 0.29, "0 to 1.5 eV": 0.36}, "shares_at_the_fermi_level_percent": {"Rh 4d": 67, "Ge 4p": 13, "Ca 3d": 4, "Sb 5p": 4, "Ge 4s": 3, "Sb 5s": 2, "the rest": 6}, "states_at_the_fermi_level_per_eV_per_atom_of_its_element": {"Ca 3d": 0.15, "Rh 4d": 0.39, "Ge 4s": 0.037, "Ge 4p": 0.16, "Sb 5s": 0.079, "Sb 5p": 0.13}}, "structure": {"cell": {"a": 7.306, "c": 3.84}, "sites": [["Ca", "1a", 0, 0, 0], ["Rh", "3j", 0.5378, 0.4622, 0], ["Rh", "3k", 0.1927, 0.8073, 0.5], ["Ge", "3k", 0.8026, 0.1974, 0.5], ["Sb", "1c", "1/3", "2/3", 0]], "relaxed_in": "r²SCAN", "starting_structure": "a calculated one, made by putting other elements into a structure from the Materials Project or the Crystallography Open Database and relaxing it with the learned potential PET-OMat"}, "ground_state": {"method": "r²SCAN", "program": "our DFT code", "energy_above_hull_meV_per_atom": 22, "magnetic_order": "none"}, "notes_on_the_results": {"notes": ["Within 1.5 eV of the Fermi level the density of states, per eV and atom and averaged over about 0.1 eV, is highest (1.98) at −1.40 eV. It stays above half of that from −2.23 to −1.02 eV, which reaches beyond those 1.5 eV. Within 1.5 eV of the Fermi level it is lowest (0.27) at +0.20 eV."]}, "run_times": {"this_property": ["Our DFT code, r²SCAN single point with density of states, 2 runs (11 atoms, 324 k-points, 2,057-point k-mesh for the density of states): 28 to 33 s each on 16 vCPUs (AMD EPYC).", "Of these, the runs added for the analysis of the shells (methods run: r²SCAN) used 7.5 vCPU-minutes.", "Of these, the runs added for the analysis of the Fermi level (methods run: r²SCAN) used 8.8 vCPU-minutes.", "A calculation may also rest on runs that weren't added for it."]}}